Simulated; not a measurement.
{"formula": "Bi3Te2Se2", "space_group": "C2/m", "property": "electric field gradients and quadrupole couplings", "method": {"name": "r²SCAN+rVV10", "program": "dft", "known_error": "In our tests on 74 crystals, 83 quadrupole couplings of various elements lay typically 10% from the measured ones, and within 25% four times in five, though small ones can be far off."}, "notes": ["The gradients are for atoms at rest. Vzz is the tensor's principal value of largest size. A coupling is the size of eQVzz/h, for the isotope's tabulated quadrupole moment Q (Stone, IAEA, INDC(NDS)-0833, 2021, and for Bi arXiv:2503.19488). A site's number counts its element's sites in the structure's order. The gradients are calculated with harder PAW data than usual, which can change the gradients at elements other than Bi by about a tenth.", "Spin–orbit coupling is left out, which can move the gradients at and beside Bi and Te. In our tests it moved some heavy elements' by next to nothing, and Bi's in Bi₂Se₃ by over half."], "caution": "Some of these results are doubtful; see the notes after them.", "values": {"sites": {"Bi1": {"Vzz_1e21_V_per_m2": -39.6, "asymmetry": 0.5, "Vzz_axis": "at 73° to its shortest bond (to Te)", "isotope": "209Bi", "quadrupole_coupling_size_MHz": 404, "highest_NQR_line_MHz": 65.9}, "Bi2": {"Vzz_1e21_V_per_m2": -13.6, "asymmetry": 0.52, "Vzz_axis": "along b", "isotope": "209Bi", "quadrupole_coupling_size_MHz": 139, "highest_NQR_line_MHz": 22.6}, "Te": {"Vzz_1e21_V_per_m2": -14.9, "asymmetry": 0.6}, "Se": {"Vzz_1e21_V_per_m2": 7.75, "asymmetry": 0.05}}}, "structure": {"cell": {"a": 16.714, "b": 4.216, "c": 7.521, "beta": 114.92}, "sites": [["Bi", "2a", 0, 0, 0], ["Bi", "4i", 0.2548, 0, 0.2358], ["Te", "4i", 0.3823, 0, 0.7005], ["Se", "4i", 0.1398, 0, 0.8273]], "relaxed_in": "r²SCAN+rVV10", "starting_structure": "a calculated one from the Alexandria database"}, "ground_state": {"method": "r²SCAN+rVV10", "program": "dft", "energy_above_hull_meV_per_atom": 136, "magnetic_order": "none"}, "notes_on_the_results": {"notes": ["By Löwdin's projections, Bi1's p orbital along the axis of Vzz holds 0.99 electrons, and the two across it 0.83 each on average; Bi2's p orbital along the axis of Vzz holds 0.88 electrons, and the two across it 0.81 each on average. These counts move charge from anions to cations, so they compare only between sites with like neighbours, and to about 0.03 electron. In our tests an imbalance of under 0.2 electron followed the gradient poorly.", "At Te and Se, a coarser mesh of k-points may change the gradient by up to a quarter, or by 0.04 × 10²¹ V/m² where it is small.", "The remaining notes are on the crystal's structure and ground state.", "Spin–orbit coupling takes the ground state's density of states at the Fermi level from 0.36 to 0.52 per eV per atom. So large a change may come from a sharp peak, and is then unreliable."]}, "run_times": {"this_property": ["r²SCAN+rVV10 single point with electric field gradients, 2 runs (7 atoms, 800 eV cutoff): 55 s (972 k-points) and 94 s (1,728 k-points) on 16 vCPUs (AMD EPYC).", "r²SCAN+rVV10 single point (7 atoms, 384 k-points): 17 s on 16 vCPUs (AMD EPYC).", "Together these used 44 vCPU-minutes."]}}